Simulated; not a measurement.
{"formula": "Fe2Pd6Ag", "space_group": "C2/m", "property": "plasma frequency and Fermi velocity", "method": {"name": "r²SCAN", "program": "The DFT code and BoltzTraP2 26.3.1", "known_error": "In our tests on 28 metals, its plasma frequencies missed the measured ones by 13% in the median and were mostly too high, most of all in the magnets Fe and FeSn, at 1.7 and 2.6 times the measured."}, "notes": ["BoltzTraP2 interpolated the bands from 3494 irreducible k-points. The sums over the Fermi surface are at 300 K, without spin–orbit coupling. The plasma frequency is Drude's, unscreened. All electrons are taken to have one mean free path λ, which isn't calculated. Correlations that make electrons heavier are left out.", "These are the figures of the magnetic order that is given, and can change much with that order.", "The remaining notes are on the crystal's structure and ground state.", "r²SCAN puts the magnetic metals Cr, Fe and Co too low in energy beside many of their compounds, so one that has been made can seem unstable, most of all where that element is among its competing phases.", "r²SCAN can give a metal moments that are too large, or that the real one lacks, and can choose the wrong order."], "values": {"plasma_frequency_eV": 4.83, "rms_fermi_velocity_1e5_m_per_s": 4.85, "resistivity_times_mean_free_path_1e-16_ohm_m2": 13.1, "lowest_plasma_frequency_eV": 4.72, "highest_plasma_frequency_eV": 5.04, "resistivity_times_mean_free_path_along_best_axis_1e-16_ohm_m2": 12.8, "resistivity_times_mean_free_path_along_worst_axis_1e-16_ohm_m2": 13.4, "spin_polarisation_of_current_percent": 55}, "structure": {"cell": {"a": 8.771, "b": 3.974, "c": 8.167, "beta": 111.55}, "sites": [["Fe", "4i", 0.3447, 0, 0.4388], ["Pd", "4i", 0.0251, 0, 0.3499], ["Pd", "4i", 0.3127, 0, 0.7558], ["Pd", "4i", 0.3411, 0, 0.119], ["Ag", "2a", 0, 0, 0]], "relaxed_in": "r²SCAN", "starting_structure": "a calculated one from the Alexandria database"}, "ground_state": {"method": "r²SCAN", "program": "dft", "energy_above_hull_meV_per_atom": 24, "magnetic_order": "ferromagnetic"}, "notes_on_the_results": {"notes": ["The plasma frequency is 5.04 eV at 8° from c, 4.73 along b and 4.72 at 8° from the normal to the bc plane, with a root mean square of 4.83.", "The resistivity times λ is 12.8 × 10⁻¹⁶ Ω m² along b, 13.1 at 9° from [10−1] and 13.4 at 5° from [101], with a harmonic mean of 13.1.", "The mean plasma frequency is 4.26 eV for the majority spin and 2.28 eV for the minority spin, which add in squares. In these sums the two spins have 0.13 and 0.43 states per eV and atom, with root-mean-square velocities of 8.77 and 2.62 × 10⁵ m/s. With one relaxation time, the current's spin polarisation is 55%, in favour of the majority spin."]}, "run_times": {"this_property": ["r²SCAN single point with band energies, 18 runs (9 atoms, 800 k-points, spin-polarised): from 35 s (bands at 163 k-points) to 58 s (bands at 388 k-points) on 16 vCPUs, summing to 14 min.", "BoltzTraP2, band interpolation and Boltzmann transport, 3 runs (9 atoms, 12 bands): from 28 s (163 irreducible k-points) to 33 s (1,214 irreducible k-points) on 4 vCPUs (AMD EPYC), summing to 89 s.", "BoltzTraP2, band interpolation and Boltzmann transport (9 atoms, 12 bands, 3,494 irreducible k-points): 62 s on 32 vCPUs (AMD EPYC).", "Together these used 4.4 vCPU-hours."]}}